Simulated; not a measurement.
{"formula": "MgAg4Zn4", "space_group": "I4/mmm", "property": "orbital make-up of the electronic states", "method": {"name": "r²SCAN, with Löwdin's projections of the states", "program": "our DFT code", "known_error": "In our tests on 61 crystals, our DFT code and VASP agreed within 0.05 eV on a centre and 1 point on a share nine times in ten, but another choice of orbitals often changes a share by 10 to 60% of itself, and typically moves a centre by 0.1 eV, or by 0.3 for an early metal's d and 0.7 for a metal's p."}, "notes": ["Our DFT code projects the states on free atoms' orbitals, made orthogonal by Löwdin's method, and our own script averages over energy, so counts and shares are approximate.", "A shell's centre is the mean energy of the middle 80% of its filled states, over all its element's atoms, and its marks are the means around their 10% and 90% points. Its count includes its share of the bonds, so a formally empty shell has one too.", "In our tests against measurement (in arXiv:1505.05245 and arXiv:2007.11150), r²SCAN put the d states of Zn and Cd 1.6 to 3.2 eV too high.", "Energies are from the Fermi level, and states are counted down to −12 eV, or −17 for Zn 3d. A shell may have gaps between its marks, so its centre is a mean and needn't be a level. Weight in a distant band can pull a mark far out, and the centre too.", "Densities of states are of both spins, and are converged to about 5%, except beside narrow peaks and in dips. Those at the Fermi level are averaged over about 0.1 eV, so beside a steep edge they take in its tail."], "caution": "Some of these results are doubtful; see the notes after them.", "structure": {"cell": {"a": 8.567, "c": 3.91}, "sites": [["Mg", "2a", 0, 0, 0], ["Ag", "8h", 0.3321, 0.3321, 0], ["Zn", "8i", 0.3428, 0, 0]], "relaxed_in": "r²SCAN", "starting_structure": "a calculated one from the Alexandria database"}, "values": {"filled_shells": {"Ag 4d": {"electrons_per_atom": 9.9, "centre_eV": -5.36, "lower_mark_eV": -6.6, "upper_mark_eV": -4.2}, "Zn 3d": {"electrons_per_atom": 10.0, "centre_eV": -7.77, "lower_mark_eV": -8.2, "upper_mark_eV": -7.2}}, "states_at_the_fermi_level_per_eV_per_atom": 0.25, "mean_states_per_eV_per_atom_in_ranges_from_the_fermi_level": {"−1.5 to 0 eV": 0.26, "−0.3 to 0 eV": 0.25, "0 to 0.3 eV": 0.25, "0 to 1.5 eV": 0.26}, "shares_at_the_fermi_level_percent": {"Ag 4d": 5, "Zn 3d": 1, "the rest": 94}, "states_at_the_fermi_level_per_eV_per_atom_of_its_element": {"Ag 4d": 0.028, "Zn 3d": 0.005}}, "ground_state": {"method": "r²SCAN", "program": "our DFT code", "energy_above_hull_meV_per_atom": 32, "magnetic_order": "none"}, "notes_on_the_results": {"notes": ["Within 1.5 eV of the Fermi level the density of states, per eV and atom and averaged over about 0.1 eV, is highest (0.31) at +1.30 eV. Within 1.5 eV of the Fermi level it is lowest (0.22) at +0.60 eV.", "The rest of the states lies in shells that aren't named, such as most elements' outer s, or in no orbital, as between the atoms. At the Fermi level it is so large that the named shells are a poor description. Most metals' empty p shells aren't projected on, so their neighbours' counts and shares take in part of that weight."]}, "run_times": {"this_property": ["Our DFT code, r²SCAN single point with density of states (9 atoms, 10×10×10 k-mesh, 18×18×18 k-mesh for the density of states): 33 s on 16 vCPUs (AMD EPYC)."]}}